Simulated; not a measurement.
{"step": "SiH2(CH3)2* → SiH2CH3* + CH3*", "face": "Ru(0001)", "about": "Part of a network of reactions for the thermal atomic layer deposition of Ru on itself. The slab was cut from the crystal at rev-vdW-DF2's lattice (a = 2.711, c = 4.276 Å), and is 6.4 Å thick, with its lowest 50% of atoms held. In rev-vdW-DF2's tests of this slab with Cl, CO and an adatom, a finer k-mesh than the energies' moved an energy of adsorption by up to 0.01 eV (0.5%), a wider cell (where the site was the same) by 0.01 eV (0.6%), and more held layers by 0.07 eV (3.3%), where the percentages are of those energies' mean size.", "method": "Plane-wave PAW DFT in our DFT code. rev-vdW-DF2 made the structures and vibrations, from starts that learned potentials proposed, and r²SCAN+rVV10, optB88-vdW and RPBE are single points on those structures. optB88-vdW is close kin to rev-vdW-DF2, so their agreement shows little, and RPBE has no dispersion, so it binds large fragments too weakly. A star marks what is adsorbed. Each fragment is alone in its cell on a clean face, where a film that grows is crowded and rough. Energies are electronic, with no zero-point energy unless they say so. The slab is Ru64, with its lowest 32 atoms held, in a cell of 1.02 nm² by 22.5 Å, with a dipole correction. Its k-mesh is 2×2 shifted for structures and 3×3 shifted for energies, which are extrapolated from a Gaussian smearing of 0.2 eV. Each energy had a search for lower electronic states. rev-vdW-DF2's also tested for a magnet, and the other methods have spin only where it found one. Wavenumbers are with the slab held still, so by the reduced mass the stretch of a bond to one of its atoms is too low, by up to about half where that atom is much the lighter. Reactants and products are each at their lowest found, and apart, from runs that aren't among those timed here. For a metal complex that any cycle doses, a whole silane, H2, O2, O3 and N2O, that is only among the forms in which it lands from the gas. Free molecules and solids were relaxed in rev-vdW-DF2 too, in cells and meshes of their own, and each method has one cutoff for them and the slab. Atoms count as bonded within 1.22 times the sum of their covalent radii plus 0.1 Å, and hollows of different stacking aren't told apart.", "search": "The learned potential PET-MAD began 36 scans and 80 guesses with the bonds half made, and refined the lowest. Another learned potential climbed from 32 copies of the lowest tops. DFT tried 2 of the lowest paths, and a lower one may exist. Moves between sites and conformers are taken to be faster than the step. One calculator jumped between all these structures, which is the likely cause of any warning on its trajectory's energy.", "known_errors": ["Against 15 barriers of small molecules on Ru, Rh, Ir and NiAl, derived from measurements (three are those of functionals that match molecular beams, one of them RPBE), the mean absolute error was 0.41 eV (46% of the mean size) in rev-vdW-DF2, 0.50 (55%) in r²SCAN+rVV10, 0.35 (39%) in optB88-vdW and 0.16 (18%) in RPBE. On average rev-vdW-DF2 put the 7 from the gas 0.56 eV (77%) too low, the 5 splittings on the surface 0.29 eV (31%) too low and the 3 recombinations 0.28 eV (22%) too high. In rev-vdW-DF2, 29 differences between them of over 0.2 eV (0.87 on average) were 58% off, and 86% had the right sign. So rev-vdW-DF2 missed our pass mark (0.2 eV and 25%, with differences under 50% off and 85% right in sign). RPBE met it. Trends between faces are barely tested. No measured case had a halogen, a precursor or a large ligand, or was on Mo or a silicide.", "A random 162 steps were searched again on PET-MAD alone, about three times as hard and from another seed. In rev-vdW-DF2 its top was over 0.1 eV lower (about 14% of a typical barrier) in 24, and that much higher in 11. Only 10 of the lower ones were converged saddles that lead to the products, and those were at most 0.5 eV lower.", "As a test of the program alone, VASP made r²SCAN+rVV10 single points on the same structures for 1099 steps of smaller fragments without spin. Its barriers differed from our DFT code's by a mean 0.004 eV (0.6% of their mean size), and by at most 0.03."], "outcome": "On the lowest proposed path DFT couldn't converge this step's saddle, so the barrier is only an estimate, which may be too high or too low. The top is no stationary point: DFT relaxed it with its reacting coordinates held where PET-MAD's path was highest, and with springs on any other bond within the adsorbate that was about to part. ", "in_rev-vdW-DF2": {"apart": {"CH3*": "C to 3 Ru", "SiH2CH3*": "Si to 3 Ru; H to 1 Ru (×2)"}, "at_the_top": {"bonds_to_the_slab_Å": {"Si5–Ru(s)": [2.37, 2.37, 2.43], "H6–Ru(s)": [1.67], "H7–Ru(s)": [1.67], "C8–Ru(s)": [2.26]}, "own_bonds_Å": {"C1–Si5": 1.88, "Si5–H6": 1.77, "Si5–H7": 1.77, "Si5–C8": 2.32}, "bader_charge_e": 0.13, "bader_charges_e": {"C1": -0.7, "Si5": 1.76, "C8": -0.38}, "work_function_eV": {"clean": 5.3, "with_it": 4.49}, "d_band_centre_of_the_bonded_atoms_when_clean_eV": -1.46, "largest_move_of_a_slab_atom_Å": 0.14, "wavenumbers_cm-1": "162i 34 107 131 182 214 227 245 264 290 303 380 565 702 722 760 778 879 893 1174 1236 1374 1377 1402 1406 1786 1790 2798 2937 2940 3006 3020 3032"}}, "notes": ["SiH2(CH3)2* has no energy, as it relaxed to SiH(CH3)2* + H*."], "doubts": ["Some of these results are doubtful; see the notes after them."], "notes_on_the_results": {"doubts": ["SiH2CH3* is 0.12 eV higher in rev-vdW-DF2 in the lowest pose found with no bond past the usual limit.", "On PET-MAD the molecule broke as it landed in 65 of 112 tries, so it probably also has a faster way to split than this one."]}, "run_times": ["a search for a fragment's poses with the learned potential PET-MAD (75 atoms): 892 s on 16 vCPUs (AMD EPYC).", "a search for a step's saddles with the learned potential PET-MAD (75 atoms): 1,570 s on 16 vCPUs (AMD EPYC).", "rev-vdW-DF2 search for a saddle and its ends in our DFT code, with the learned potential PET-MAD choosing the steps (75 atoms): 790 s on 16 vCPUs (AMD EPYC).", "rev-vdW-DF2 relaxation of a slab in our DFT code (64 atoms): 29 s on 16 vCPUs (AMD EPYC).", "rev-vdW-DF2 single point on a slab in our DFT code, with a search for lower electronic states, 3 runs (64 to 75 atoms): 16 to 374 s each on 16 vCPUs (AMD EPYC, Intel Xeon).", "r²SCAN+rVV10 single point on a slab in our DFT code, with a search for lower electronic states, 2 runs (64 to 75 atoms): 130 to 131 s each on 16 vCPUs (AMD EPYC).", "optB88-vdW single point on a slab in our DFT code, with a search for lower electronic states, 2 runs (64 to 75 atoms): 32 to 64 s each on 16 vCPUs (AMD EPYC).", "RPBE single point on a slab in our DFT code, with a search for lower electronic states, 2 runs (64 to 75 atoms): 24 to 79 s each on 16 vCPUs (AMD EPYC, Intel Xeon).", "searches for saddles and their ends with a learned potential, and not DFT (75 atoms): 38 s on one shared H100.", "rev-vdW-DF2 force constants of an adsorbate by finite differences in our DFT code, 2 runs (75 atoms): 501 to 548 s each on 16 vCPUs (AMD EPYC, Intel Xeon)."]}